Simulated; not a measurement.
{"formula": "CoSb3", "space_group": "Im-3", "property": "the optical frequencies, with the atoms that move in each", "method": {"name": "lattice dynamics at Γ, starting from the crystal as relaxed in PBE", "program": "our DFT code", "run_in": "PBE", "as_run": ["Our DFT code calculated the vibrations at Γ by perturbation theory in PBE, for the relaxed crystal."], "in_general": "The harmonic frequencies at the zone centre of the primitive cell are calculated in the ground state's own method and magnetic order, for a metal or an insulator. They leave out the longitudinal shift, anharmonicity and the rest of the zone, so they can't show that a crystal is stable. Against 15 or more crystals' measurements, r²SCAN's and HSE06's highest frequency was typically 2 or 3% off, more if soft. Our DFT code gives the force constants, or VASP the forces on displaced atoms, from which our own scripts take them. The scripts impose the crystal's symmetry and the acoustic sum rule, and find the modes."}, "notes": ["Our DFT code calculated the vibrations at Γ by perturbation theory in PBE, for the relaxed crystal."], "values": {"lowest_optical_vibration_at_Γ_in_cm⁻¹": 76, "highest_vibration_at_Γ_without_the_longitudinal_shift_in_cm⁻¹": 258}, "structure": {"cell": {"a": 9.117}, "sites": [["Co", "8c", 0.25, 0.25, 0.25], ["Sb", "24g", 0, 0.1593, 0.3336]], "relaxed_in": "PBE", "starting_structure": "a measured one from the Crystallography Open Database"}, "notes_on_the_results": {"notes": ["Optical vibrations at Γ in cm⁻¹, each with the element that has the largest share of its kinetic energy: 76 (×3, 98% Sb), 80 (×3, 100% Sb), 104 (×3, 100% Sb), 109 (79% Sb), 114 (×3, 90% Sb), 127 (×2, 80% Sb), 127 (×2, 100% Sb), 137 (×3, 96% Sb), 143 (100% Sb), 146 (×3, 100% Sb), 167 (×3, 91% Sb), 170 (100% Sb), 174 (×3, 100% Sb), 175 (×2, 100% Sb), 232 (×3, 87% Co), 238 (79% Co), 242 (×3, 89% Co), 251 (×2, 80% Co), 258 (×3, 85% Co). In a polar crystal these are the transverse frequencies.", "Each element's frequency in cm⁻¹, if one of its atoms moved in every primitive cell, all in step, with the other atoms held, as a root mean square over sites and directions: Co 230 and Sb 137. The root mean square of all the frequencies at Γ, with the three acoustic ones as zero, is 165 cm⁻¹."]}, "run_times": {"this_calculation": ["Our DFT code, PBE DFPT Γ-point phonons with their ground state (16 atoms, 5×5×5 k-mesh): 2.3 min on 16 vCPUs (AMD EPYC)."]}}